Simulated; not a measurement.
{"formula": "Ti2AuGa", "space_group": "P4/mmm", "property": "Bader charges", "method": {"name": "r²SCAN, with Bader's analysis of the density", "program": "our DFT code", "known_error": "In our tests on over 100 crystals, our DFT code's and VASP's mean charges of an element differed by 0.01 e in the median, and by about 0.3 e at most, in perchlorates, where our DFT code's match a calculation with all the electrons."}, "notes": ["A Bader charge is not an oxidation state: in a salt it's usually smaller, and in an alloy it also counts how the atoms share the space.", "Our own script averages the atoms' charges, and gives any maximum of the density on a bond between two like atoms of a non-metal or metalloid to those atoms.", "Electrons between the atoms, as in an electride, count as an atom's unless the density has a maximum there.", "The values leave out spin–orbit coupling.", "The remaining notes are on the crystal's structure and ground state.", "r²SCAN can give a metal moments that are too large, or that the real one lacks, and can choose the wrong order."], "caution": "The crystal's structure or ground state is in some doubt; see the notes after the results.", "structure": {"cell": {"a": 2.887, "c": 7.811}, "sites": [["Ti", "2g", 0, 0, 0.2566], ["Au", "1c", 0.5, 0.5, 0], ["Ga", "1d", 0.5, 0.5, 0.5]], "relaxed_in": "r²SCAN", "starting_structure": "a calculated one from the Alexandria database"}, "values": {"mean_charges_e": {"Ti": 1.19, "Au": -1.28, "Ga": -1.09}, "mean_basin_volumes_Å3": {"Ti": 11.4, "Au": 22.3, "Ga": 19.9}}, "ground_state": {"method": "r²SCAN", "program": "our DFT code", "energy_above_hull_meV_per_atom": 20, "magnetic_order": "antiferromagnetic", "kind_of_order_is_decided_in_this_method": false}, "notes_on_the_results": {"notes": ["The remaining notes are on the crystal's structure and ground state.", "The magnetic order is undecided, since the lowest states are too close to rank with confidence."]}, "run_times": {"this_property": ["Our DFT code, r²SCAN single point with Bader charges (8 atoms, 1,536 k-points, spin-polarised): 32 s on 16 vCPUs (AMD EPYC)."]}}